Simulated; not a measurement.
{"series": "The ions of FeCpCl(CO)ₙ, in the gas", "what_changes": "the number of CO ligands, n", "about": "These values are gathered from the members' own records, and the series may have further members that aren't given here. A pair of members is compared in the methods that have both. The methods disagree on it if two put it in opposite orders, each by more than any stated margin, and it's otherwise too close to tell if one is within that margin. Signs are counted likewise. A percentage is null where the mean size is within the margin. Agreement between methods doesn't show that they're right.", "quantities": [{"quantity": "the vertical ionisation energy, in eV", "methods_and_checks": ["Single points in PySCF, in a triple-zeta basis with diffuse functions (quadruple zeta for CCSD(T)), on ωB97X-D3(BJ) structures, with a shared spin–orbit shift and, unless the value is vertical, zero-point energy. A member may never have been made. The check that follows covers only the members that are marked as within it. On 24 measured vertical ionisation energies of transition metals' compounds (d⁰ and d¹⁰ halides and oxides, metallocenes and two carbonyls), ωB97M-V is off by a mean of 0.22 eV (2.3%), which passes the limit of 5% that was set beforehand, as do its trends."], "members": [{"member": "FeCpCl", "ωB97M-V": 8.64, "PBE0-D3(BJ)": 8.37, "r²SCAN-D4": 8.16, "B2GP-PLYP-D3(BJ)": 8.44, "CCSD(T)": 8.42}, {"member": "FeCpCl(CO)", "note": "In the reference determinant of B2GP-PLYP-D3(BJ), FeCpCl(CO)⁺ at the neutral's structure is a mixture of spins (⟨S²⟩ is 4.32, against 3.75 for a pure quartet), which makes B2GP-PLYP-D3(BJ) less sure. The quintet of FeCpCl(CO) lies too close to its triplet to be sure of its spin.", "ωB97M-V": 7.93, "PBE0-D3(BJ)": 7.7, "r²SCAN-D4": 7.63, "B2GP-PLYP-D3(BJ)": 8.09}, {"member": "FeCpCl(CO)2", "ωB97M-V": 7.94, "PBE0-D3(BJ)": 7.8, "r²SCAN-D4": 7.81, "B2GP-PLYP-D3(BJ)": 7.82}], "agreement": {"margin": 0.05, "all methods": {"on_each_member's_sign": {"agree": 3, "disagree": 0}, "on_each_pair's_order": {"agree": 2, "disagree": 1}}, "PBE0-D3(BJ) against ωB97M-V": {"on_each_member's_sign": {"agree": 3, "disagree": 0}, "on_each_pair's_order": {"agree": 2, "disagree": 0, "too_close_to_tell": 1}, "mean_difference": -0.213, "mean_absolute_difference_as_percent_of_the_mean_size": 2.6, "mean_absolute_difference_in_changes_between_members_as_percent_of_their_mean_size": 18.3}, "r²SCAN-D4 against ωB97M-V": {"on_each_member's_sign": {"agree": 3, "disagree": 0}, "on_each_pair's_order": {"agree": 2, "disagree": 0, "too_close_to_tell": 1}, "mean_difference": -0.303, "mean_absolute_difference_as_percent_of_the_mean_size": 3.7, "mean_absolute_difference_in_changes_between_members_as_percent_of_their_mean_size": 49.3}, "B2GP-PLYP-D3(BJ) against ωB97M-V": {"on_each_member's_sign": {"agree": 3, "disagree": 0}, "on_each_pair's_order": {"agree": 2, "disagree": 0, "too_close_to_tell": 1}, "mean_difference": -0.0533, "mean_absolute_difference_as_percent_of_the_mean_size": 2.0, "mean_absolute_difference_in_changes_between_members_as_percent_of_their_mean_size": 50.7}}}, {"quantity": "the adiabatic ionisation energy, in eV", "methods_and_checks": ["Single points in PySCF, in a triple-zeta basis with diffuse functions (quadruple zeta for CCSD(T)), on ωB97X-D3(BJ) structures, with a shared spin–orbit shift and, unless the value is vertical, zero-point energy. A member may never have been made. Each ion has the lowest form that any start reached. Other isomers weren't searched for, and may lie lower. The check that follows covers only the members that are marked as within it. On 23 measured adiabatic ionisation energies of transition metals' compounds (small oxides, carbonyls, Cp compounds and three monofluorides), ωB97M-V is off by a mean of 0.22 eV (2.9%), which passes the limit of 5% that was set beforehand, as do its trends."], "members": [{"member": "FeCpCl", "note": "The methods disagree on the spin of FeCpCl⁺: in CCSD(T) the sextet, at the neutral's structure, is 0.07 eV below the relaxed quartet that is given, in electronic energy. The methods disagree on the spin of FeCpCl⁺: the sextet is lower in PBE0-D3(BJ) and B2GP-PLYP-D3(BJ), by up to 0.23 eV. The relaxed FeCpCl⁺ is taken as the quartet in every method. In B2GP-PLYP-D3(BJ) the adiabatic ionisation energy is above the vertical one, by up to 0.17 eV in electronic energy, which a method's own lowest structures and states couldn't give. These are single points on ωB97X-D3(BJ)'s, so at least one of the two values is poor there. Its own record has more doubts.", "ωB97M-V": 8.43, "PBE0-D3(BJ)": 8.32, "r²SCAN-D4": 8.03, "B2GP-PLYP-D3(BJ)": 8.57, "CCSD(T)": 8.45}, {"member": "FeCpCl(CO)", "note": "The quintet of FeCpCl(CO) lies too close to its triplet to be sure of its spin. In the reference determinant of B2GP-PLYP-D3(BJ), FeCpCl(CO)⁺ is a mixture of spins (⟨S²⟩ is 4.39, against 3.75 for a pure quartet), which makes B2GP-PLYP-D3(BJ) less sure.", "ωB97M-V": 7.6, "PBE0-D3(BJ)": 7.47, "r²SCAN-D4": 7.51, "B2GP-PLYP-D3(BJ)": 7.85}, {"member": "FeCpCl(CO)2", "ωB97M-V": 7.61, "PBE0-D3(BJ)": 7.56, "r²SCAN-D4": 7.69, "B2GP-PLYP-D3(BJ)": 7.66}], "agreement": {"margin": 0.05, "all methods": {"on_each_member's_sign": {"agree": 3, "disagree": 0}, "on_each_pair's_order": {"agree": 2, "disagree": 1}}, "PBE0-D3(BJ) against ωB97M-V": {"on_each_member's_sign": {"agree": 3, "disagree": 0}, "on_each_pair's_order": {"agree": 2, "disagree": 0, "too_close_to_tell": 1}, "mean_difference": -0.0967, "mean_absolute_difference_as_percent_of_the_mean_size": 1.2, "mean_absolute_difference_in_changes_between_members_as_percent_of_their_mean_size": 9.6}, "r²SCAN-D4 against ωB97M-V": {"on_each_member's_sign": {"agree": 3, "disagree": 0}, "on_each_pair's_order": {"agree": 2, "disagree": 0, "too_close_to_tell": 1}, "mean_difference": -0.137, "mean_absolute_difference_as_percent_of_the_mean_size": 2.4, "mean_absolute_difference_in_changes_between_members_as_percent_of_their_mean_size": 57.8}, "B2GP-PLYP-D3(BJ) against ωB97M-V": {"on_each_member's_sign": {"agree": 3, "disagree": 0}, "on_each_pair's_order": {"agree": 2, "disagree": 0, "too_close_to_tell": 1}, "mean_difference": 0.147, "mean_absolute_difference_as_percent_of_the_mean_size": 1.9, "mean_absolute_difference_in_changes_between_members_as_percent_of_their_mean_size": 24.1}}}, {"quantity": "the adiabatic electron affinity, in eV", "methods_and_checks": ["Single points in PySCF, in a triple-zeta basis with diffuse functions (quadruple zeta for CCSD(T)), on ωB97X-D3(BJ) structures, with a shared spin–orbit shift and, unless the value is vertical, zero-point energy. A member may never have been made. Each ion has the lowest form that any start reached. Other isomers weren't searched for, and may lie lower. The check that follows covers only the members that are marked as within it. On 36 measured adiabatic electron affinities of transition metals' compounds (mostly oxides and carbonyls, with only two halides), ωB97M-V is off by a mean of 0.20 eV (9.8%), which passes the limit of 12% that was set beforehand, as do its trends."], "members": [{"member": "FeCpCl", "ωB97M-V": 1.27, "PBE0-D3(BJ)": 1.05, "r²SCAN-D4": 1.23, "B2GP-PLYP-D3(BJ)": 1.29, "CCSD(T)": 1.16}, {"member": "FeCpCl(CO)", "note": "The methods disagree on the spin of FeCpCl(CO)⁻: the doublet is lower in r²SCAN-D4, by up to 0.25 eV. The relaxed FeCpCl(CO)⁻ is taken as the quartet in every method. The quintet of FeCpCl(CO) lies too close to its triplet to be sure of its spin. Its own record has more doubts.", "ωB97M-V": 1.67, "PBE0-D3(BJ)": 1.81, "r²SCAN-D4": 1.69, "B2GP-PLYP-D3(BJ)": 1.29}, {"member": "FeCpCl(CO)2", "note": "In the reference determinant of B2GP-PLYP-D3(BJ), FeCpCl(CO)2⁻ is a mixture of spins (⟨S²⟩ is 1.11, against 0.75 for a pure doublet), which makes B2GP-PLYP-D3(BJ) less sure.", "ωB97M-V": 1.34, "PBE0-D3(BJ)": 1.49, "r²SCAN-D4": 1.52, "B2GP-PLYP-D3(BJ)": 1.32}], "agreement": {"margin": 0.05, "all methods": {"on_each_member's_sign": {"agree": 3, "disagree": 0}, "on_each_pair's_order": {"agree": 0, "disagree": 0, "too_close_to_tell": 3}}, "PBE0-D3(BJ) against ωB97M-V": {"on_each_member's_sign": {"agree": 3, "disagree": 0}, "on_each_pair's_order": {"agree": 3, "disagree": 0}, "mean_difference": 0.0233, "mean_absolute_difference_as_percent_of_the_mean_size": 11.9, "mean_absolute_difference_in_changes_between_members_as_percent_of_their_mean_size": 92.5}, "r²SCAN-D4 against ωB97M-V": {"on_each_member's_sign": {"agree": 3, "disagree": 0}, "on_each_pair's_order": {"agree": 3, "disagree": 0}, "mean_difference": 0.0533, "mean_absolute_difference_as_percent_of_the_mean_size": 5.6, "mean_absolute_difference_in_changes_between_members_as_percent_of_their_mean_size": 55.0}, "B2GP-PLYP-D3(BJ) against ωB97M-V": {"on_each_member's_sign": {"agree": 3, "disagree": 0}, "on_each_pair's_order": {"agree": 0, "disagree": 0, "too_close_to_tell": 3}, "mean_difference": -0.127, "mean_absolute_difference_as_percent_of_the_mean_size": 9.8, "mean_absolute_difference_in_changes_between_members_as_percent_of_their_mean_size": 100.0}}}, {"quantity": "the peak of the total cross section for ionisation by electrons, in Å²", "methods_and_checks": ["The binary-encounter-Bethe (BEB) model, on PySCF's Hartree–Fock orbitals with its threshold moved to DFT's ionisation energy, or on G₀W₀'s levels from ωB97X-D3(BJ). Both have core potentials beyond Ne. On 1 measured peak cross section of a transition metal's compound, BEB on Hartree–Fock's levels is off by 0.30 Å² (2.0%), but that is too few to judge."], "members": [{"member": "FeCpCl", "BEB on Hartree–Fock's levels": 16.4, "BEB on G₀W₀'s levels": 18.3}, {"member": "FeCpCl(CO)", "note": "The quintet of FeCpCl(CO) lies too close to its triplet to be sure of its spin.", "BEB on Hartree–Fock's levels": 18.7, "BEB on G₀W₀'s levels": 21.4}, {"member": "FeCpCl(CO)2", "BEB on Hartree–Fock's levels": 21.2, "BEB on G₀W₀'s levels": 24.3}], "agreement": {"BEB on G₀W₀'s levels against BEB on Hartree–Fock's levels": {"on_each_member's_sign": {"agree": 3, "disagree": 0}, "on_each_pair's_order": {"agree": 3, "disagree": 0}, "mean_difference": 2.57, "mean_absolute_difference_as_percent_of_the_mean_size": 13.7, "mean_absolute_difference_in_changes_between_members_as_percent_of_their_mean_size": 25.0}}}, {"quantity": "the mean static electronic polarisability, in Å³", "methods_and_checks": ["ωB97M-V without its VV10 term, in PySCF, with all electrons in x2c-TZVPPall and diffuse functions. The polarisability is the electronic part alone, from the dipole in small static fields. The check that follows covers only the members that are marked as within it. On 16 measured polarisabilities (of hydrides, halides, three metallocenes and OsO4), ωB97M-V is off by a mean of 0.31 Å³ (3.6%), which passes the limit of 6% that was set beforehand, as do its trends."], "members": [{"member": "FeCpCl", "ωB97M-V": 13.5}, {"member": "FeCpCl(CO)", "note": "The quintet of FeCpCl(CO) lies too close to its triplet to be sure of its spin.", "ωB97M-V": 16.2}, {"member": "FeCpCl(CO)2", "ωB97M-V": 17.7}]}]}